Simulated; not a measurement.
{"formula": "NpIn3", "space_group": "Pm-3m", "property": "magnetic ground state among collinear orders", "method": {"name": "r²SCAN", "program": "dft", "known_error": "On compounds of Ce, Yb and the actinides in our tests, it told rightly whether a magnet has a net moment or is an antiferromagnet in 29 of 41, and gave moments to 30 of 43 that have no magnetic order."}, "notes": ["The moments are spins alone, and a site's is that within a sphere whose radius is about 0.4 of its atom's shortest bond.", "The values with spin–orbit coupling rest on a further run, with no atom moved and the spins started along c. All the others leave it out.", "A partly filled 5f shell has several states in r²SCAN, and a calculation can end in one that is up to 0.1 eV per atom above the lowest, with another gap and another ranking of the magnetic orders. In our tests, r²SCAN's volumes for metals with moments on uranium, plutonium or americium ran from 6% too small to 15% too large.", "The moments on neptunium are the spins alone, without the orbital moment, which opposes the spin and is usually as large or larger. The real moments on neptunium, and their order, may be quite different, and in many such metals they vanish.", "DFT can miss strong correlation in the 5f bands of neptunium, so the real states at the Fermi level may be quite different.", "r²SCAN can give a metal moments that are too large, or that the real one lacks, and can choose the wrong order."], "caution": "Some of these results are doubtful; see the notes after them.", "values": {"magnetic_order": "antiferromagnetic", "kind_of_order_is_decided_in_this_method": false, "net_moment_μB_per_formula_unit": 0.0, "site_moments_μB": {"Np": [3.84, -3.84]}, "with_spin_orbit": {"sizes_of_spin_moments_μB": {"Np": 3.66}}, "without_it_on_the_same_k_points": {"sizes_of_spin_moments_μB": {"Np": 3.84}}, "list_of_orders_from_another_structure_or_filling": [{"order": "the ground state's order (spins opposed in 2/3 of the Np–Np pairs at 4.64 Å)", "energy_meV_per_magnetic_atom": -411}, {"order": "spins opposed in 1/3 of the Np–Np pairs at 4.64 Å", "energy_meV_per_magnetic_atom": -103}, {"order": "spins opposed in all of the Np–Np pairs at 4.64 Å", "energy_meV_per_magnetic_atom": -39}, {"order": "parallel spins", "energy_meV_per_magnetic_atom": 0}]}, "structure": {"cell": {"a": 4.638}, "sites": [["Np", "1a", 0, 0, 0], ["In", "3c", 0, 0.5, 0.5]], "relaxed_in": "r²SCAN", "starting_structure": "a calculated one from the Materials Project"}, "ground_state": {"method": "r²SCAN", "program": "dft", "energy_above_hull_meV_per_atom": 0}, "notes_on_the_results": {"notes": ["By their coarse meshes of k-points, the list's energies can be several meV off.", "The runs in the list of orders had another structure, spin state or filling of the orbitals than the ground state, so their energies don't measure the coupling of its spins.", "Spins are opposed in 2/3 of the Np–Np pairs at 4.64 Å and in 2/3 at 6.56 Å. The spins form alternating (110) layers, 3.3 Å apart.", "This is the lowest state found from four collinear starts. The list's distances and energies, per Np, are from rougher runs with fewer k-points, on the structure relaxed from parallel spins. With the full k-points, and relaxed only where that promised a gain, this state lies 406 meV per Np below parallel spins. Relaxing this order promised next to no gain, so its structure is the one to which the parallel start relaxed.", "Its orders lie further apart than couplings of spins could put them, mostly by their fillings of the 5f orbitals, so the order is in doubt."]}}